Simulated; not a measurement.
{"step": "Al(CH3)3F* → Al(CH3)3* + F*", "face": "Al₃Ti(110)", "about": "Part of a network of reactions for the thermal atomic layer deposition of Al3Ti on itself. The slab was cut from the crystal at rev-vdW-DF2's lattice (a = 3.833, c = 8.610 Å), and is 8.1 Å thick, with its lowest 57% of atoms held and Al outermost. In rev-vdW-DF2 it had the lowest surface energy of 23 endings of 9 low-index faces that aren't polar, each in its smallest cell, at chemical potentials midway between those of the film's equilibria with its two neighbouring solids. In rev-vdW-DF2's tests of this slab with Cl, CO and an adatom, a finer k-mesh than the energies' moved an energy of adsorption by up to 0.03 eV (1.9%), a wider cell (where the site was the same) by 0.007 eV (0.5%), and more held layers by 0.07 eV (4.5%), where the percentages are of those energies' mean size.", "method": "Plane-wave PAW DFT in our DFT code. rev-vdW-DF2 made the structures and vibrations, from starts that learned potentials proposed, and r²SCAN+rVV10, optB88-vdW and RPBE are single points on those structures. optB88-vdW is close kin to rev-vdW-DF2, so their agreement shows little, and RPBE has no dispersion, so it binds large fragments too weakly. A star marks what is adsorbed. Each fragment is alone in its cell on a clean face, where a film that grows is crowded and rough. Energies are electronic, with no zero-point energy unless they say so. The slab is Al66Ti18, with its lowest 48 atoms held, in a cell of 1.40 nm² by 27.5 Å, with a dipole correction. Its k-mesh is 2×2 shifted for structures and 3×3 shifted for energies, which are extrapolated from a Gaussian smearing of 0.2 eV. Each energy had a search for lower electronic states. rev-vdW-DF2's also tested for a magnet, and the other methods have spin only where it found one. Wavenumbers are with the slab held still, so by the reduced mass the stretch of a bond to one of its atoms is too low, by up to about half where that atom is much the lighter. Reactants and products are each at their lowest found, and apart, from runs that aren't among those timed here. For a metal complex that any cycle doses, a whole silane, H2, O2, O3 and N2O, that is only among the forms in which it lands from the gas. Atoms count as bonded within 1.22 times the sum of their covalent radii plus 0.1 Å, and hollows of different stacking aren't told apart.", "search": "The learned potential PET-MAD began 18 scans and 40 guesses with the bonds half made, and refined the lowest, which it also tried at 24 other places. Another learned potential climbed from 32 copies of the lowest tops. DFT tried 5 of the lowest paths, and a lower one may exist. Moves between sites and conformers are taken to be faster than the step. One calculator jumped between all these structures, which is the likely cause of any warning on its trajectory's energy.", "known_errors": ["Against 15 barriers of small molecules on Ru, Rh, Ir and NiAl, derived from measurements (three are those of functionals that match molecular beams, one of them RPBE), the mean absolute error was 0.41 eV (46% of the mean size) in rev-vdW-DF2, 0.50 (55%) in r²SCAN+rVV10, 0.35 (39%) in optB88-vdW and 0.16 (18%) in RPBE. On average rev-vdW-DF2 put the 7 from the gas 0.56 eV (77%) too low, the 5 splittings on the surface 0.29 eV (31%) too low and the 3 recombinations 0.28 eV (22%) too high. In rev-vdW-DF2, 29 differences between them of over 0.2 eV (0.87 on average) were 58% off, and 86% had the right sign. So rev-vdW-DF2 missed our pass mark (0.2 eV and 25%, with differences under 50% off and 85% right in sign). RPBE met it. Trends between faces are barely tested. No measured case had a halogen, a precursor or a large ligand, or was on Mo or a silicide.", "In all 26 whole reactions that were checked against tabulated enthalpies (of metal halides, carbonyls and RuO₄), all four methods put the way from the gaseous precursor to the film too far uphill, by a mean 1.6 to 1.9 eV a molecule (47% to 57% of the mean size). Their spread doesn't show this error, and how it's shared among the steps is unknown.", "A random 162 steps were searched again on PET-MAD alone, about three times as hard and from another seed. In rev-vdW-DF2 its top was over 0.1 eV lower (about 14% of a typical barrier) in 24, and that much higher in 11. Only 10 of the lower ones were converged saddles that lead to the products, and those were at most 0.5 eV lower.", "As a test of the program alone, VASP made r²SCAN+rVV10 single points on the same structures for 1099 steps of smaller fragments without spin. Its barriers differed from our DFT code's by a mean 0.004 eV (0.6% of their mean size), and by at most 0.03."], "outcome": "The top is a saddle that was converged on DFT's forces, with a negative curvature along its mode. DFT relaxations from its two sides gave the structures before and after it. Those could stop at 0.05 eV/Å, so either may be a shelf and no true minimum.", "reaction_energy_eV": {"rev-vdW-DF2": 0.08, "r²SCAN+rVV10": -0.02, "optB88-vdW": 0.23, "RPBE": 0.38, "range": "0.40 eV, 225% of their mean size (0.25 eV without RPBE)", "signs": "too near zero to tell"}, "in_rev-vdW-DF2": {"apart": {"Al(CH3)3F*": "F to 1 Al", "Al(CH3)3*": "Al to 2 Al and 1 Ti; C to 1 Al (×2)", "F*": "F to 2 Al"}, "along_the_path": {"before": {"eV_against_the_top_on_the_structures_mesh": -0.68, "parting_Al1–F14_Å": 1.83, "bonded": "C to 1 Al; F to 1 Al"}, "top": {"eV_against_the_top_on_the_structures_mesh": 0.0, "parting_Al1–F14_Å": 2.42, "bonded": "Al to 2 Al; C to 1 Al; F to 2 Al"}, "after": {"eV_against_the_top_on_the_structures_mesh": -0.32, "parting_Al1–F14_Å": 3.52, "bonded": "Al to 1 Al; F to 2 Al"}}, "at_the_top": {"bonds_to_the_slab_Å": {"Al1–Al(s)": [2.77, 2.86], "C6–Al(s)": [2.27], "F14–Al(s)": [1.82, 2.35]}, "own_bonds_Å": {"Al1–C2": 1.97, "Al1–C6": 2.16, "Al1–C10": 1.96}, "bader_charge_e": -1.1, "bader_charges_e": {"Al1": 2.17, "C2": -0.69, "C6": -0.86, "C10": -0.7, "F14": -0.97}, "work_function_eV": {"clean": 4.3, "with_it": 4.3}, "largest_move_of_a_slab_atom_Å": 0.25, "wavenumbers_cm-1": "197i 45 62 77 87 97 107 115 145 161 168 193 264 270 385 407 541 581 595 608 660 683 704 712 1172 1174 1204 1365 1391 1394 1400 1400 1411 2828 2915 2918 2937 2978 2988 3008 3014 3018", "structure_Å": "Al1 0.00 0.00 2.56; C2 0.44 -1.75 3.35; H3 0.21 -2.58 2.67; H4 -0.15 -1.91 4.27; H5 1.51 -1.82 3.61; C6 -2.15 -0.15 2.42; H7 -1.88 0.07 3.48; H8 -2.87 0.65 2.18; H9 -2.66 -1.12 2.46; C10 0.36 1.81 3.24; H11 -0.40 2.53 2.89; H12 0.33 1.81 4.34; H13 1.35 2.17 2.93; F14 2.19 -0.12 1.53; Al(s) -1.51 -0.30 0.25; Al(s) 1.23 -0.31 -0.01; Al(s) 3.95 -0.31 -0.02"}}, "run_times": ["a search for a fragment's poses with the learned potential PET-MAD (98 atoms): 781 s on 16 vCPUs (AMD EPYC).", "a search for a step's saddles with the learned potential PET-MAD (98 atoms): 1,942 s on 16 vCPUs (AMD EPYC).", "rev-vdW-DF2 search for a saddle and its ends in our DFT code, with the learned potential PET-MAD choosing the steps, 2 runs (98 atoms): 648 to 1,947 s each on 16 vCPUs (AMD EPYC).", "rev-vdW-DF2 relaxation of a slab in our DFT code (84 atoms): 22 s on 16 vCPUs (AMD EPYC).", "rev-vdW-DF2 single point on a slab in our DFT code, with a search for lower electronic states, 3 runs (84 to 98 atoms): 15 to 1,084 s each on 16 vCPUs (AMD EPYC, Intel Xeon).", "r²SCAN+rVV10 single point on a slab in our DFT code, with a search for lower electronic states, 2 runs (84 to 98 atoms): 85 to 401 s each on 16 vCPUs (AMD EPYC).", "optB88-vdW single point on a slab in our DFT code, with a search for lower electronic states, 2 runs (84 to 98 atoms): 29 to 55 s each on 16 vCPUs (AMD EPYC).", "RPBE single point on a slab in our DFT code, with a search for lower electronic states, 2 runs (84 to 98 atoms): 21 to 113 s each on 16 vCPUs (AMD EPYC, Intel Xeon).", "searches for saddles and their ends with a learned potential, and not DFT (98 atoms): 22 s on one shared H100.", "rev-vdW-DF2 force constants of an adsorbate by finite differences in our DFT code, 3 runs (98 atoms): 426 to 614 s each on 16 vCPUs (AMD EPYC, Intel Xeon)."]}